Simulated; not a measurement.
{"material": "amorphous SiO₂/largely crystalline HfO₂ with an oxide layer of 50% Nb and 50% Tl", "family": "dipole layers between amorphous silica and largely crystalline hafnia", "design": {"dopant": "Nb", "codopant": "Tl", "share": 50}, "added_cations_1e14_per_cm2": {"Nb": 3.63, "Tl": 3.63}, "method": "Learned potentials made this structure. NEP89 quenched the two films, and PET-MAD relaxed them, and then, with every mass set to 25 u, melted the middle of the stack at 5000 K, held it at 3200 K for 4.5 ps, cooled it to 1400 K in 9 ps and then to 100 K, and relaxed it. r²SCAN at 500 eV (PAW, Γ point, dipole correction) then relaxed it for up to 12 steps, towards 0.12 eV/Å. Atoms tagged 0 stayed where the potentials put them, and those tagged 2 moved as one body. The undoped stacks' and crystalline oxides' values were calculated beforehand in the DFT code, with the same PAW files. A threshold shift is the vacuum step of a blank, which is the same stack with a layer of HfO₂, less this stack's.", "check_against_measurements": "This method missed its check: for six elements, differences between mean shifts were 0.32 V off, where 0.25 was allowed and predicting no change gives 0.44. That supports a large change's direction, and not its size. The other quantities are unchecked. No measured shift was compared for Nb. No measured shift was compared for Tl.", "limits": "There is no silicon channel, gate metal or fixed charge, and the layer was put at the interface by hand. The potentials have no explicit long-range electrostatics. PET-MAD's energies favour large dipoles more than r²SCAN's do, so it probably exaggerates differences between layers. The slab's free faces can set its gap. The melt's height is fixed by an assumed volume for each oxide, which the added thickness mostly repeats.", "note": "This is one small glass. Its step scatters from glass to glass by 0.6 to 1.2 V, depending on the layer, so only the mean of many is a prediction. A state's shares are as the DFT code divides it among the atoms, and another division would give other shares.", "zero_of_the_shifts": "The blank only adds HfO₂ to HfO₂, which should shift nothing, yet its vacuum step lies 0.26 ± 0.05 V from that of the stack with no layer, for an unknown cause. So the zero of these shifts is unsure by about that much, and those from the blank were mostly more negative than the measured ones.", "threshold_shift_of_all_cells_V": {"mean": -0.577, "standard_error": 0.077, "cells": 125, "mean_from_the_stack_with_no_layer": -0.313}, "r2SCAN": {"vacuum_step_hafnia_less_silica_eV": -1.191, "slab_gap_eV": 3.149, "highest_filled_state_shares": {"O": 0.77, "Si": 0.04, "Hf": 0.0, "Nb": 0.0, "Tl": 0.18}, "lowest_empty_state_shares": {"O": 0.34, "Si": 0.0, "Hf": 0.06, "Nb": 0.57, "Tl": 0.02}, "threshold_shift_V": 0.225, "largest_force_left_eV_per_angstrom": 0.069, "dopants": {"Nb": {"effective_coordination_number": 4.97, "oxygen_bond_angstrom": 1.934, "share_of_its_oxygens_on_Si": 0.29, "share_of_its_oxygens_on_Hf": 0.47}, "Tl": {"effective_coordination_number": 4.7, "oxygen_bond_angstrom": 2.721, "share_of_its_oxygens_on_Si": 0.55, "share_of_its_oxygens_on_Hf": 0.3}}, "Si_O_Si_bridges": 44, "oxygens_on_one_Si": 9, "O_O_bonds": 0}, "HSE06_on_that_structure": {"vacuum_step_hafnia_less_silica_eV": -1.282, "slab_gap_eV": 4.031}, "structure_from_the_learned_potentials": {"cell_angstrom": [10.5, 10.5, 29.0], "elements": "O Si Si Si O O O Si O O O O O O O Si O O Si Si O O Si O O Si O O Si O Si O Si O Si O O O Si O O O O O Si Si O O O Si O O O O Si O O Si O O O O O Si O Si O Si Si Si O O O O Hf O O O Hf Hf O Hf O Hf Hf O O Hf O O O O Hf O O O O Hf Hf O O O Hf O O Hf O O O O Hf O Hf Hf O O Hf Hf Hf O O O O O O O O O Hf O O Hf Hf Hf Hf O O O O Hf O O O O O Nb O O O Nb O O Tl Nb O Tl O O Tl Nb O Tl O O", "tags": "00010101100101010011101101110001011110000001000010010101011110101100010112121211111222221212111212222222112122211212121121221211112122121122211111111111111111111111", "positions_angstrom": [[7.743, 0.365, 5.364], [9.655, 6.299, 7.982], [7.18, 1.645, 6.239], [8.384, 6.962, 10.755], [1.966, 5.513, 5.566], [2.614, 4.129, 9.412], [10.245, 7.582, 7.197], [2.712, 9.304, 10.09], [1.74, 8.553, 11.191], [6.762, 8.245, 5.169], [7.498, 1.3, 7.817], [1.149, 10.036, 13.432], [8.402, 5.485, 7.332], [7.955, 0.245, 12.249], [0.429, 5.288, 7.904], [0.535, 0.9, 14.178], [3.124, 0.401, 6.59], [3.268, 7.054, 7.328], [1.517, 8.545, 12.796], [1.998, 3.996, 10.909], [6.816, 6.756, 10.479], [9.973, 4.476, 5.612], [5.244, 7.408, 10.791], [6.082, 8.706, 11.814], [5.882, 6.712, 7.157], [10.408, 5.805, 12.665], [8.653, 8.492, 11.209], [7.14, 10.192, 9.906], [1.796, 0.036, 7.46], [5.55, 1.588, 6.039], [4.544, 6.226, 7.915], [2.857, 8.168, 13.676], [3.195, 3.532, 8.007], [9.276, 6.688, 9.456], [1.958, 3.574, 15.258], [0.939, 5.676, 18.324], [9.954, 5.106, 14.055], [1.057, 1.199, 8.354], [6.973, 10.341, 8.366], [4.412, 6.795, 5.03], [4.245, 4.676, 7.532], [9.366, 8.758, 5.178], [4.045, 2.17, 8.115], [4.662, 6.43, 12.024], [7.913, 9.271, 5.758], [8.308, 4.665, 5.935], [7.144, 5.593, 5.131], [2.264, 9.379, 8.506], [10.355, 0.352, 15.555], [2.872, 6.86, 5.75], [5.365, 10.351, 8.008], [4.657, 6.48, 9.485], [7.734, 9.245, 7.407], [4.17, 8.706, 10.361], [6.051, 6.814, 5.545], [1.17, 2.616, 10.796], [7.751, 3.126, 5.909], [7.404, 9.519, 11.353], [1.646, 2.087, 14.563], [0.804, 4.178, 16.221], [0.456, 7.333, 13.056], [1.903, 3.441, 6.994], [8.98, 5.99, 11.897], [0.908, 4.65, 6.472], [0.997, 5.093, 11.636], [9.132, 1.351, 11.777], [0.64, 10.018, 6.489], [0.274, 8.526, 5.998], [4.538, 0.976, 7.157], [1.037, 1.199, 10.034], [1.712, 7.989, 5.36], [2.415, 0.39, 10.508], [7.458, 0.229, 16.314], [2.193, 5.728, 22.149], [10.0, 2.313, 19.826], [10.166, 2.233, 21.942], [5.326, 1.393, 15.603], [2.194, 9.229, 22.152], [4.911, 2.1, 19.691], [5.012, 5.895, 19.866], [5.655, 2.834, 17.969], [10.02, 5.649, 19.768], [8.507, 2.683, 11.245], [3.659, 9.228, 23.549], [6.324, 0.485, 22.447], [7.439, 2.236, 22.15], [4.911, 5.734, 21.965], [6.324, 7.483, 22.448], [9.092, 2.673, 15.962], [4.954, 0.482, 23.922], [6.456, 8.847, 18.033], [7.77, 3.985, 23.966], [10.437, 9.212, 19.634], [6.323, 7.488, 20.36], [3.109, 2.538, 19.318], [7.436, 9.234, 22.152], [6.345, 5.79, 18.348], [3.659, 2.227, 23.549], [8.916, 2.233, 23.53], [10.208, 7.483, 23.897], [7.768, 0.486, 23.965], [10.165, 5.732, 21.942], [3.658, 5.728, 23.547], [4.911, 9.233, 21.966], [3.722, 9.804, 15.903], [9.228, 4.676, 15.883], [2.511, 7.477, 23.966], [0.479, 0.528, 20.33], [2.511, 3.978, 23.965], [4.955, 7.479, 23.922], [1.079, 0.478, 22.43], [8.462, 6.794, 16.121], [2.27, 7.168, 18.644], [1.079, 3.978, 22.427], [3.932, 7.778, 19.603], [2.511, 0.478, 23.97], [7.382, 3.902, 18.532], [8.916, 5.732, 23.53], [1.926, 3.777, 18.262], [5.924, 3.953, 20.228], [10.21, 3.98, 23.898], [9.076, 7.498, 19.259], [10.207, 0.483, 23.898], [4.955, 3.982, 23.924], [4.709, 0.186, 18.322], [4.912, 2.235, 21.966], [6.069, 0.503, 20.385], [3.389, 5.297, 18.935], [5.395, 9.203, 19.74], [0.934, 7.358, 20.323], [2.194, 2.227, 22.152], [7.677, 7.215, 17.86], [1.079, 7.479, 22.428], [8.915, 9.232, 23.53], [5.334, 3.298, 15.982], [7.438, 5.733, 22.15], [2.959, 7.255, 16.692], [8.727, 4.043, 20.135], [7.769, 7.482, 23.964], [6.324, 3.984, 22.448], [10.164, 9.233, 21.942], [10.153, 0.612, 10.658], [9.425, 10.114, 18.164], [3.337, 3.899, 11.837], [3.205, 3.46, 16.381], [4.104, 5.06, 13.233], [8.352, 2.062, 18.534], [1.365, 8.909, 18.322], [5.739, 8.522, 15.588], [9.006, 1.019, 16.875], [8.938, 5.14, 17.943], [5.183, 3.738, 13.928], [0.329, 8.36, 16.02], [3.905, 7.921, 15.27], [4.609, 6.222, 14.732], [7.821, 8.112, 14.143], [2.432, 4.667, 14.157], [0.508, 2.365, 18.15], [6.894, 3.606, 9.945], [5.436, 10.254, 16.6], [9.998, 1.553, 13.156], [4.099, 1.106, 12.809], [7.112, 4.168, 16.304], [0.83, 3.952, 20.218]]}, "structure_after_r2SCAN": {"cell_angstrom": [10.5, 10.5, 29.0], "elements": "O Si Si Si O O O Si O O O O O O O Si O O Si Si O O Si O O Si O O Si O Si O Si O Si O O O Si O O O O O Si Si O O O Si O O O O Si O O Si O O O O O Si O Si O Si Si Si O O O O Hf O O O Hf Hf O Hf O Hf Hf O O Hf O O O O Hf O O O O Hf Hf O O O Hf O O Hf O O O O Hf O Hf Hf O O Hf Hf Hf O O O O O O O O O Hf O O Hf Hf Hf Hf O O O O Hf O O O O O Nb O O O Nb O O Tl Nb O Tl O O Tl Nb O Tl O O", "tags": "00010101100101010011101101110001011110000001000010010101011110101100010112121211111222221212111212222222112122211212121121221211112122121122211111111111111111111111", "positions_angstrom": [[7.743, 0.365, 5.364], [9.655, 6.299, 7.982], [7.18, 1.645, 6.239], [8.414, 6.93, 10.758], [1.966, 5.513, 5.566], [2.604, 4.13, 9.386], [10.245, 7.582, 7.197], [2.74, 9.251, 10.068], [1.791, 8.382, 11.087], [6.762, 8.245, 5.169], [7.498, 1.3, 7.817], [1.303, 9.858, 13.284], [8.402, 5.485, 7.332], [7.974, 0.203, 12.247], [0.429, 5.288, 7.904], [0.734, 0.703, 14.056], [3.124, 0.401, 6.59], [3.268, 7.054, 7.328], [1.617, 8.358, 12.693], [2.047, 3.917, 10.88], [6.855, 6.743, 10.452], [9.973, 4.476, 5.612], [5.281, 7.379, 10.784], [6.116, 8.658, 11.831], [5.882, 6.712, 7.157], [10.459, 5.689, 12.582], [8.684, 8.453, 11.229], [7.16, 10.15, 9.903], [1.796, 0.036, 7.46], [5.55, 1.588, 6.039], [4.544, 6.226, 7.915], [2.95, 7.919, 13.55], [3.195, 3.532, 8.007], [9.308, 6.686, 9.46], [2.16, 3.326, 15.098], [1.18, 5.294, 18.137], [10.088, 4.88, 13.92], [1.057, 1.199, 8.354], [6.973, 10.341, 8.366], [4.412, 6.795, 5.03], [4.245, 4.676, 7.532], [9.366, 8.758, 5.178], [4.045, 2.17, 8.115], [4.735, 6.328, 11.972], [7.913, 9.271, 5.758], [8.308, 4.665, 5.935], [7.144, 5.593, 5.131], [2.264, 9.379, 8.506], [10.628, 0.127, 15.452], [2.872, 6.86, 5.75], [5.365, 10.351, 8.008], [4.676, 6.484, 9.474], [7.734, 9.245, 7.407], [4.221, 8.708, 10.362], [6.051, 6.814, 5.545], [1.191, 2.559, 10.778], [7.751, 3.126, 5.909], [7.426, 9.476, 11.352], [1.886, 1.864, 14.346], [0.965, 3.829, 16.051], [0.506, 7.204, 12.988], [1.903, 3.441, 6.994], [9.007, 5.916, 11.866], [0.908, 4.65, 6.472], [1.061, 5.031, 11.563], [9.179, 1.281, 11.799], [0.64, 10.018, 6.489], [0.274, 8.526, 5.998], [4.538, 0.976, 7.157], [1.042, 1.144, 10.029], [1.712, 7.989, 5.36], [2.394, 0.312, 10.529], [7.682, -0.095, 16.17], [2.444, 5.33, 21.956], [10.253, 1.924, 19.658], [10.418, 1.835, 21.749], [5.546, 1.08, 15.359], [2.445, 8.831, 21.959], [5.162, 1.696, 19.481], [5.246, 5.5, 19.678], [5.912, 2.444, 17.755], [10.27, 5.279, 19.584], [8.559, 2.649, 11.354], [3.911, 8.83, 23.356], [6.575, 0.087, 22.254], [7.691, 1.838, 21.957], [5.163, 5.336, 21.772], [6.575, 7.085, 22.255], [9.238, 2.37, 15.913], [5.206, 0.084, 23.729], [6.646, 8.444, 17.812], [8.021, 3.587, 23.773], [10.684, 8.83, 19.456], [6.575, 7.099, 20.156], [3.37, 2.166, 19.114], [7.688, 8.836, 21.959], [6.573, 5.393, 18.177], [3.911, 1.829, 23.356], [9.168, 1.835, 23.337], [10.46, 7.085, 23.704], [8.02, 0.088, 23.772], [10.416, 5.334, 21.749], [3.91, 5.33, 23.354], [5.163, 8.835, 21.773], [3.892, 9.532, 15.767], [9.38, 4.399, 15.727], [2.763, 7.079, 23.772], [0.75, 0.142, 20.144], [2.763, 3.58, 23.772], [5.206, 7.081, 23.729], [1.331, 0.08, 22.237], [8.64, 6.481, 15.969], [2.52, 6.78, 18.461], [1.331, 3.58, 22.234], [4.176, 7.373, 19.432], [2.762, 0.08, 23.777], [7.625, 3.517, 18.355], [9.168, 5.334, 23.337], [2.154, 3.388, 18.081], [6.177, 3.548, 20.028], [10.461, 3.582, 23.705], [9.327, 7.125, 19.108], [10.458, 0.085, 23.705], [5.206, 3.584, 23.73], [4.944, -0.174, 18.153], [5.164, 1.837, 21.773], [6.32, 0.098, 20.196], [3.631, 4.914, 18.727], [5.631, 8.81, 19.536], [1.193, 6.958, 20.137], [2.446, 1.829, 21.958], [7.899, 6.837, 17.73], [1.33, 7.081, 22.234], [9.167, 8.834, 23.337], [5.546, 2.979, 15.788], [7.69, 5.335, 21.957], [3.164, 6.966, 16.511], [8.98, 3.673, 19.948], [8.021, 7.084, 23.771], [6.575, 3.586, 22.255], [10.416, 8.835, 21.749], [10.14, 0.571, 10.621], [9.661, 9.734, 18.001], [3.409, 3.773, 11.756], [3.411, 3.149, 16.209], [4.274, 4.88, 13.139], [8.571, 1.653, 18.438], [1.628, 8.543, 18.174], [5.926, 8.31, 15.338], [9.238, 0.703, 16.753], [9.152, 4.811, 17.781], [5.337, 3.49, 13.763], [0.583, 8.12, 15.926], [4.069, 7.694, 15.091], [4.836, 5.991, 14.625], [8.17, 8.181, 14.176], [2.621, 4.506, 14.09], [0.721, 1.976, 17.96], [7.045, 3.591, 9.967], [5.66, 9.957, 16.402], [10.111, 1.376, 13.14], [4.387, 0.982, 12.641], [7.3, 3.884, 16.099], [1.084, 3.559, 20.03]]}, "run_times": ["melt and quench of 2 cells with the learned potential PET-MAD, 64 runs (164 atoms): 2,164 to 11,485 s each on 4 vCPUs (AMD EPYC, Intel Xeon).", "r²SCAN relaxation, 126 runs (164 atoms): 118 to 1,470 s each on 16 vCPUs (AMD EPYC, Intel Xeon).", "HSE06 single point, 4 runs (164 atoms): 446 to 1,003 s each on 16 vCPUs (AMD EPYC, Intel Xeon)."]}